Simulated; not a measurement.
{"formula": "Hf3InC2", "space_group": "P6_3/mmc", "property": "orbital make-up of the electronic states", "method": {"name": "r²SCAN, with Löwdin's projections of the states", "program": "our DFT code", "known_error": "In our tests on 61 crystals, our DFT code and VASP agreed within 0.05 eV on a centre and 1 point on a share nine times in ten, but another choice of orbitals often changes a share by 10 to 60% of itself, and typically moves a centre by 0.1 eV, or by 0.3 for an early metal's d and 0.7 for a metal's p."}, "notes": ["Our DFT code projects the states on free atoms' orbitals, made orthogonal by Löwdin's method, and our own script averages over energy, so counts and shares are approximate.", "A shell's centre is the mean energy of the middle 80% of its filled states, over all its element's atoms, and its marks are the means around their 10% and 90% points. Its count includes its share of the bonds, so a formally empty shell has one too.", "Energies are from the Fermi level, and states are counted down to −17 eV. A shell may have gaps between its marks, so its centre is a mean and needn't be a level. Weight in a distant band can pull a mark far out, and the centre too.", "Densities of states are of both spins, and are converged to about 5%, except beside narrow peaks and in dips. Those at the Fermi level are averaged over about 0.1 eV, so beside a steep edge they take in its tail.", "The rest of the states lies in shells that aren't named, such as most elements' outer s, or in no orbital, as between the atoms. Most metals' empty p shells aren't projected on, so their neighbours' counts and shares take in part of that weight.", "These states are calculated without spin–orbit coupling, which would split Hf 5d and In 5p."], "structure": {"cell": {"a": 3.313, "c": 20.076}, "sites": [["Hf", "2a", 0, 0, 0], ["Hf", "4f", "1/3", "2/3", 0.1261], ["In", "2b", 0, 0, 0.25], ["C", "4f", "1/3", "2/3", 0.5691]], "relaxed_in": "r²SCAN", "starting_structure": "a calculated one from the Alexandria database"}, "values": {"filled_shells": {"Hf 5d": {"electrons_per_atom": 2.9, "centre_eV": null, "lower_mark_eV": null, "upper_mark_eV": -0.7}, "In 5s": {"electrons_per_atom": 1.1, "centre_eV": -5.42, "lower_mark_eV": -8.1, "upper_mark_eV": -2.2}, "In 5p": {"electrons_per_atom": 2.3, "centre_eV": -2.55, "lower_mark_eV": -6.7, "upper_mark_eV": -0.8}, "C 2p": {"electrons_per_atom": 3.3, "centre_eV": -3.43, "lower_mark_eV": -5.2, "upper_mark_eV": -2.2}}, "states_at_the_fermi_level_per_eV_per_atom": 0.23, "mean_states_per_eV_per_atom_in_ranges_from_the_fermi_level": {"−1.5 to 0 eV": 0.39, "−0.3 to 0 eV": 0.25, "0 to 0.3 eV": 0.18, "0 to 1.5 eV": 0.26}, "shares_at_the_fermi_level_percent": {"Hf 5d": 76, "In 5p": 11, "C 2p": 6, "In 5s": 2, "the rest": 4}, "states_at_the_fermi_level_per_eV_per_atom_of_its_element": {"Hf 5d": 0.35, "In 5s": 0.033, "In 5p": 0.16, "C 2p": 0.042}}, "ground_state": {"method": "r²SCAN", "program": "our DFT code", "energy_above_hull_meV_per_atom": 0, "magnetic_order": "none"}, "notes_on_the_results": {"notes": ["Part of Hf 5d lies far down, among the s bands, which pull its lower mark down to −9.0 eV, and can pull its centre too, which comes out at −3.24 eV, so neither is given as a value.", "Within 1.5 eV of the Fermi level the density of states, per eV and atom and averaged over about 0.1 eV, is highest (0.77) at the lower end of that range. Within 1.5 eV of the Fermi level it is lowest (0.17) at +0.20 eV."]}, "run_times": {"this_property": ["Our DFT code, r²SCAN single point with density of states (12 atoms, 432 k-points, 2,116-point k-mesh for the density of states): 23 s on 16 vCPUs (AMD EPYC)."]}}